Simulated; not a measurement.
{"formula": "Ta2Ge", "space_group": "I4/mcm", "property": "electron–phonon coupling and superconductivity", "method": {"name": "Harmonic phonons and their coupling to the electrons by linear response in PBEsol, with spin–orbit coupling, and then the isotropic Eliashberg equations, with an assumed μ* of 0.13, the conventional value (arXiv:cond-mat/9604124), which we take at the phonons' root mean square energy", "program": "dft", "known_error": "In our tests on 11 heavy superconductors it gave 0.4 to 3.4 times the measured transition temperatures, and typically 0.8 times."}, "notes": ["The mesh of phonons stands for a supercell 15 Å wide. The electrons' smearing of 0.4 eV, with which the phonons were calculated, can hide a weak charge-density wave. For the sums over the Fermi surface, the phonons and their coupling were interpolated onto a much denser mesh.", "Our own script gets the gap at 0 K, which is Δ and not 2Δ, from the isotropic transition by Mitrović's fit, the coherence length from that gap, and the penetration depth from λ and the plasma energy, as means over directions for a crystal without defects.", "It's in PBEsol since we don't run r²SCAN's linear response with spin–orbit coupling."], "caution": "Some of these results are doubtful; see the notes after them.", "values": {"electron_phonon_coupling_lambda": 0.47, "lambda_by_the_element_that_moves": {"Ta": 0.4, "Ge": 0.07}, "three_lowest_branches_share_of_lambda_percent": 39, "most_strongly_coupled_share_of_the_zone_that_gives_half_of_lambda_percent": 37, "superconducting_temperature_K": 0.7, "superconducting_temperature_at_other_mu_star_K": {"0.10": 1.3, "0.16": 0.33}, "superconducting_temperature_anisotropic_K": 0.95, "superconducting_temperature_by_mcmillans_formula_K": 0.79, "superconducting_temperature_by_allen_and_dynes_formula_K": 0.8, "superconducting_gap_meV": 0.11, "london_penetration_depth_nm": 93, "coherence_length_nm": 380, "sommerfeld_coefficient_with_phonon_enhancement_mJ_per_K2_per_mol_of_formula_units": 5.4, "states_of_both_spins_at_fermi_level_per_eV_per_atom": 0.52, "plasma_energy_eV": 2.6, "root_mean_square_fermi_speed_1e6_m_per_s": 0.28, "coupling_weighted_logarithmic_mean_phonon_energy_meV": 13, "coupling_weighted_root_mean_square_phonon_energy_meV": 15, "lambda_times_mean_square_phonon_energy_meV2": 110, "phonon_energy_below_which_half_of_lambda_lies_meV": 13, "highest_phonon_energy_meV": 38}, "measured": ["Measured on Ta2Ge (phase not stated): superconducting temperature 1.6 K."], "structure": {"cell": {"a": 6.194, "c": 5.234}, "sites": [["Ta", "8h", 0.1604, 0.6604, 0], ["Ge", "4a", 0, 0, 0.25]], "relaxed_in": "r²SCAN", "starting_structure": "a calculated one from the Alexandria database"}, "ground_state": {"method": "r²SCAN", "program": "dft", "energy_above_hull_meV_per_atom": 59, "magnetic_order": "none"}, "notes_on_the_results": {"notes": ["The values aren't for the structure given, but for the one to which it relaxes again in PBEsol without spin–orbit coupling, where its volume is 1.4% smaller.", "The anisotropic transition temperature is from equations that let the gap vary over the Fermi surface, and follow the density of states away from the Fermi level. At a quarter of that temperature, the middle 90% of the states at the Fermi level have gaps of 0.086 to 0.187 meV, a spread of 77% of their mean. With a transition under 1 K, that spread is unsure, and isn't among the values.", "With an eighth of the points on the mesh for the Fermi surface, λ comes out 3% lower, and the transition 0.1 K lower. The full mesh's density of states is within 3% of the converged one. The phonons' own mesh wasn't refined. The phonons were calculated directly at none of the wavevectors that would double the primitive cell, so an instability there could be missed.", "The remaining notes are on the crystal's structure and ground state.", "Another structure of this formula, one from OQMD in space group Pnma, lies 53 meV per atom below the crystal."]}, "run_times": {"this_property": ["PBEsol single point, 2 runs (6 atoms): 4 s (5×5×5 k-mesh) and 7 s (864 k-points) on 4 vCPUs (Intel Xeon).", "PBEsol relaxation (6 atoms, 360 k-points, 5 steps): 8 s on 4 vCPUs (AMD EPYC).", "PBEsol+SOC DFPT electron–phonon coupling with its ground state, Boltzmann resistivity and Eliashberg equations (6 atoms, 6×6×6 k-mesh, 3×3×3 q-mesh, 16×16×16 fine k- and q-mesh): 14 min on 60 vCPUs (AMD EPYC).", "Together these used 14 vCPU-hours."]}}